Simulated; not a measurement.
{"formula": "InHfTe2", "space_group": "P-3m1", "property": "electric field gradients and quadrupole couplings", "method": {"name": "r²SCAN+rVV10", "program": "dft", "known_error": "In our tests on 74 crystals, 83 quadrupole couplings of various elements lay typically 10% from the measured ones, and within 25% four times in five, though small ones can be far off."}, "notes": ["The gradients are for atoms at rest. Vzz is the tensor's principal value of largest size. A coupling is the size of eQVzz/h, for the isotope's tabulated quadrupole moment Q (Stone, IAEA, INDC(NDS)-0833, 2021).", "Spin–orbit coupling is left out, which can move the gradients at and beside In, Hf and Te. In our tests it moved some heavy elements' by next to nothing, and Bi's in Bi₂Se₃ by over half."], "caution": "Some of these results are doubtful; see the notes after them.", "structure": {"cell": {"a": 3.935, "c": 8.766}, "sites": [["In", "1a", 0, 0, 0], ["Hf", "1b", 0, 0, 0.5], ["Te", "2d", "1/3", "2/3", 0.2972]], "relaxed_in": "r²SCAN+rVV10", "starting_structure": "a calculated one from the Alexandria database"}, "values": {"sites": {"In": {"Vzz_1e21_V_per_m2": 2.58, "asymmetry": 0.0, "Vzz_axis": "along c", "isotope": "115In", "quadrupole_coupling_size_MHz": 48.2, "highest_NQR_line_MHz": 8.04}, "Hf": {"Vzz_1e21_V_per_m2": -8.16, "asymmetry": 0.0, "isotope": "177Hf", "quadrupole_coupling_size_MHz": 665, "highest_NQR_line_MHz": 143}, "Te": {"Vzz_1e21_V_per_m2": 7.92, "asymmetry": 0.0}}}, "ground_state": {"method": "r²SCAN+rVV10", "program": "dft", "energy_above_hull_meV_per_atom": 97, "magnetic_order": "none"}, "notes_on_the_results": {"notes": ["By Löwdin's projections, In's p orbital along the axis of Vzz holds 0.39 electrons, and the two across it 0.41 each on average. These counts move charge from anions to cations, so they compare only between sites with like neighbours, and to about 0.03 electron. In our tests an imbalance of under 0.2 electron followed the gradient poorly.", "At Hf and Te, a coarser mesh of k-points may change the gradient by up to a quarter, or by 0.04 × 10²¹ V/m² where it is small."]}, "run_times": {"this_property": ["r²SCAN+rVV10 single point with electric field gradients, 2 runs (4 atoms): 14 s (4,320 k-points) and 20 s (9,000 k-points) on 16 vCPUs (AMD EPYC).", "r²SCAN+rVV10 single point (4 atoms, 1,944 k-points): 33 s on 4 vCPUs (AMD EPYC).", "Together these used 11 vCPU-minutes."]}}